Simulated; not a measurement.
{"formula": "Ca2Ag3Zn5", "space_group": "P-4m2", "property": "Bader charges", "method": {"name": "r²SCAN, with Bader's analysis of the density", "program": "our DFT code", "known_error": "In our tests on over 100 crystals, our DFT code's and VASP's mean charges of an element differed by 0.01 e in the median, and by about 0.3 e at most, in perchlorates, where our DFT code's match a calculation with all the electrons."}, "notes": ["Sites are numbered by element in the order of the structure's list, and are given only where an element's atoms differ by 0.05 e or more.", "A Bader charge is not an oxidation state: in a salt it's usually smaller, and in an alloy it also counts how the atoms share the space.", "Our own script averages the atoms' charges, and gives any maximum of the density on a bond between two like atoms of a non-metal or metalloid to those atoms.", "Electrons between the atoms, as in an electride, count as an atom's unless the density has a maximum there."], "structure": {"cell": {"a": 4.07, "c": 11.878}, "sites": [["Ca", "2g", 0, 0.5, 0.2675], ["Ag", "1a", 0, 0, 0], ["Ag", "2g", 0, 0.5, 0.8461], ["Zn", "1b", 0.5, 0.5, 0], ["Zn", "1c", 0.5, 0.5, 0.5], ["Zn", "1d", 0, 0, 0.5], ["Zn", "2g", 0, 0.5, 0.6289]], "relaxed_in": "r²SCAN", "starting_structure": "a calculated one from the Alexandria database"}, "values": {"mean_charges_e": {"Ca": 1.41, "Ag": -0.56, "Zn": -0.23}, "charges_of_unlike_sites_e": {"Ag1": -0.27, "Ag2": -0.7, "Zn1": 0.16, "Zn2": -0.21, "Zn3": -0.21, "Zn4": -0.44}, "mean_basin_volumes_Å3": {"Ca": 14.6, "Ag": 24.4, "Zn": 18.9}}, "ground_state": {"method": "r²SCAN", "program": "our DFT code", "energy_above_hull_meV_per_atom": 60, "magnetic_order": "none"}, "run_times": {"this_property": ["Our DFT code, r²SCAN single point with Bader charges (10 atoms, 432 k-points): 77 s on 4 vCPUs (Intel Xeon)."]}}